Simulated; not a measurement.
{"material": "amorphous Si₅₃Al₂₄B₁₈Zr₅ oxynitride with 22% N", "nominal_atomic_percent": {"Al": 9.19, "B": 6.89, "N": 13.58, "O": 48.14, "Si": 20.29, "Zr": 1.91}, "how_its_cells_were_made": "The learned potential PET-MAD-S 1.6 cooled 6 melts of about 101 atoms (starting temperature 4000 to 4300 K) at 110 to 120 K/ps, with its pressure corrected to DFT's, to 45% of their starting temperature, and then to 300 K in a few ps. VASP, in r²SCAN+rVV10 without spin, then relaxed each glass's atoms and volume at 0 K. Springs kept the hot anions from pairing. So fast a quench leaves more disorder than a real glass has, and the composition may really crystallise or unmix.", "cell": "Number 4 of 6. One cell's values scatter about the glass's.", "atoms_in_the_cell": {"Al": 9, "B": 7, "N": 14, "O": 49, "Si": 21, "Zr": 2}, "structure": {"method": "A learned potential's quench, last relaxed in r²SCAN+rVV10 by our DFT code.", "cubic_cell_side_angstrom": 10.822, "positions_angstrom": {"Al": [[2.52, 4.52, 4.31], [2.91, 10.61, 1.63], [2.94, 1.42, 4.54], [0.15, 9.68, 9.25], [2.54, 3.12, 1.8], [3.77, 9.2, 7.22], [5.52, 3.89, 3.47], [0.75, 2.75, 5.9], [2.04, 7.84, 0.34]], "B": [[4.89, 2.73, 0.97], [1.05, 7.08, 4.63], [1.19, 2.52, 8.58], [4.89, 7.08, 10.47], [1.93, 1.47, 10.73], [1.29, 8.18, 2.35], [2.63, 10.8, 8.86]], "N": [[9.54, 3.18, 10.76], [0.12, 2.67, 7.65], [0.88, 5.67, 4.01], [6.27, 3.24, 5.24], [1.29, 8.26, 3.83], [1.89, 9.19, 1.57], [7.82, 5.78, 10.24], [8.83, 5.79, 4.52], [1.13, 4.18, 1.46], [0.96, 6.99, 1.61], [9.61, 10.77, 9.92], [1.18, 2.46, 10.05], [5.49, 1.83, 10.8], [1.35, 10.68, 8.2]], "O": [[6.44, 9.32, 4.08], [8.05, 9.72, 8.08], [6.11, 3.94, 9.37], [3.81, 10.48, 8.36], [5.26, 2.63, 2.31], [2.93, 7.81, 7.71], [2.18, 5.22, 8.23], [2.53, 0.37, 10.2], [8.17, 2.16, 3.59], [4.55, 10.43, 1.2], [10.18, 4.97, 6.59], [8.68, 4.15, 8.5], [1.08, 8.24, 9.73], [2.49, 2.84, 3.58], [8.0, 7.03, 1.95], [5.84, 1.95, 7.8], [10.32, 10.47, 6.34], [3.94, 8.42, 4.17], [4.43, 4.02, 7.03], [5.94, 7.49, 0.46], [5.96, 6.89, 4.94], [3.82, 3.53, 0.71], [5.27, 6.4, 9.32], [7.78, 1.77, 9.58], [1.45, 1.18, 5.58], [4.17, 1.66, 5.69], [2.5, 2.58, 8.06], [9.67, 5.15, 2.15], [8.76, 10.45, 3.5], [2.86, 10.76, 3.56], [6.93, 4.89, 3.09], [6.82, 0.45, 1.98], [6.72, 10.31, 10.34], [8.46, 8.92, 5.68], [10.68, 5.16, 10.02], [5.21, 9.01, 6.36], [2.35, 9.72, 5.88], [2.13, 1.45, 1.3], [7.39, 0.59, 5.5], [10.29, 8.5, 7.91], [8.37, 8.39, 10.46], [10.61, 3.41, 4.64], [4.14, 4.85, 3.93], [8.61, 2.83, 6.27], [6.95, 5.69, 7.48], [0.96, 7.08, 5.96], [3.61, 7.29, 10.74], [9.2, 1.15, 1.33], [2.11, 3.95, 5.94]], "Si": [[5.4, 8.4, 4.9], [7.76, 10.01, 4.69], [8.14, 9.84, 9.73], [2.59, 9.26, 4.26], [5.88, 0.29, 0.67], [7.54, 7.2, 0.39], [0.33, 3.75, 0.04], [6.27, 2.34, 9.36], [9.24, 9.38, 7.02], [7.65, 2.16, 5.13], [9.58, 3.6, 7.33], [8.31, 5.73, 2.87], [8.25, 0.87, 2.57], [5.17, 2.64, 6.49], [10.28, 4.98, 4.92], [9.08, 4.65, 9.99], [9.1, 1.52, 10.55], [1.09, 10.69, 6.55], [6.54, 5.46, 9.05], [2.87, 4.04, 7.43], [0.45, 5.55, 2.21]], "Zr": [[1.26, 7.01, 7.98], [7.02, 5.43, 5.56]]}}, "density": {"method": "The volume that VASP's r²SCAN+rVV10 gave after the learned potential's quench.", "known_error": "It was 4% from the measured density (root mean square) in 45 oxide glasses and dense films.", "g_per_cm3": 2.71}, "thermal_conductivity": {"method": "Calculated by the harmonic theory of Allen and Feldman, in r²SCAN+rVV10 without spin, by our plane-wave PAW DFT code. That relaxed the cell's atoms again at its volume, to 0.003 eV/Å, and found its force constants by perturbation theory, at 500 eV and Γ. They were interpolated to 4×4×4 wavevectors, with the long-ranged forces of the Born charges. A mode's diffusivity sums its couplings to the others by the heat flux, and we gave that sum's delta function a Gaussian's standard deviation of 1.6 meV, which is four spacings of the lower half of the modes. The modes have Bose–Einstein statistics, and the structure is frozen at every temperature. Anharmonicity, the long free paths of sound waves, any electrons' heat and a film's interfaces are left out.", "known_error": "It usually reads low, and it failed its check on films. For about 55 bulk oxide glasses at room temperature, it gave a median 0.8 of the measured value, and 0.65 to 1.1 for eight in ten. About a quarter of those were measured as diffusivities, which we multiplied by our own heat capacities. For 19 oxide and nitride films the median was 0.8 too, but that range was 0.5 to 1.6, and it predicted the changes between one laboratory's films no better than assuming none. In–Zn and In–Ga–Zn oxides read 0.45 to 0.75, and no oxide of Hf or Zr could be checked. Other temperatures are nearly unchecked, and the cold values can be much lower still, as Si₃N₄'s was at 100 K.", "at_300_k_w_per_m_k": 0.928, "along_x_y_and_z_at_300_k_w_per_m_k": [0.89, 0.826, 1.07], "by_temperature_w_per_m_k": {"100 K": 0.408, "150 K": 0.601, "200 K": 0.743, "250 K": 0.848, "300 K": 0.928, "400 K": 1.04, "500 K": 1.1, "600 K": 1.15}}, "dielectric_response": {"method": "Perturbation theory in r²SCAN+rVV10 by our DFT code, on a shifted 2×2×2 mesh, with the ions' part from the harmonic modes at Γ. One soft mode can dominate that part in a cell.", "known_error": "These weren't themselves checked against measurements. In 356 oxide cells both constants were a median 2% above those of a method in VASP, whose static constant erred by about 25% against measured oxides. That one was 1.6 to 1.8 times too high for five of nine films with much La or Zr, and only 0.4 to 0.6 of the four highest measured constants, those of Nb₂O₅, SrTa₂O₆, LaLuO₃ and a bismuth borate.", "electronic_dielectric_constant": 2.79, "static_dielectric_constant": 6.08, "mean_born_charges_e": {"Al": 2.72, "B": 2.1, "N": -2.09, "O": -1.78, "Si": 3.26, "Zr": 4.37}}, "run_times": ["r²SCAN+rVV10 relaxation, perturbation theory with a field and Allen–Feldman sums in our DFT code (102 atoms): 400 s on 16 vCPUs (AMD EPYC)."]}